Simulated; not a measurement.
{"title": "In in place of Ge, by its depth in H-covered Ge(110)", "sort": "surface segregation", "process": "epitaxy on Ge from the vapour, or its doping, pretreatment or contamination", "equation": "In (deep) + Ge (shallow) → In (shallow) + Ge (deep)", "surface": "H-covered Ge(110): unreconstructed. Each dangling bond bears H.", "series": [{"series": "surface segregation, as the dopant changes (crystal: Ge; face: (110); cover: H)", "what_changes": "the dopant", "here": "In"}, {"series": "surface segregation, as the crystal changes (dopant: In; face: (110); cover: H)", "what_changes": "the crystal", "here": "Ge"}, {"series": "surface segregation, as the face changes (dopant: In; crystal: Ge; cover: H)", "what_changes": "the face", "here": "(110)"}, {"series": "surface segregation, as the cover changes (dopant: In; crystal: Ge; face: (110))", "what_changes": "the cover", "here": "H"}], "method": {"slab": "The slab has 9 atomic layers, and was built at the bulk's r²SCAN+rVV10 lattice constants. Its lowest layer is held, as is the underside's ending of H. The top's reconstruction and cover were chosen, and weren't tested against others. The dopant was relaxed from the lattice's sites. No other form, such as an interstitial, was searched for. For this record DFT relaxed all but the 24 held atoms of the slab's 132 (InGe₁₀₇H₂₄), in a periodic cell of 12.00 by 11.31 Å at 90° (1.36 nm²) that is 32.5 Å high.", "dft": "Plane-wave PAW DFT in our DFT code, with a cutoff of 510 eV (around which the plane waves fade out), a 2×2 mesh of k-points shifted from Γ by 0.5 and 0.5 of a step, Gaussian smearing of 0.02 eV and a dipole correction. Each gas is one molecule in a box, at the same cutoff. Structures were converged on r²SCAN+rVV10's own forces, to 0.03 eV/Å unless a doubt says otherwise, by our optimiser, in which a learned potential only chooses the next point. Each energy is then a single point with a search for lower electronic states, magnetic ones included. The values in HSE06-D3(BJ), rev-vdW-DF2, RPBE and ωB97M-V are such single points on r²SCAN+rVV10's structures, and not those methods' own minima or saddles. RPBE has no dispersion term, so can put a state that dispersion binds, as it does a large adsorbed molecule, far too high.", "search": "Each slab was relaxed by DFT from the built lattice, with no search for rebuilt forms, so a lower form may exist."}, "known_errors": ["This sort of step missed our check against measurements. Against 6 measured segregation enthalpies on Si(001) and Ge(001), r²SCAN+rVV10 was off by 0.29 eV on average (53% of their mean size), and too low in 4. On the same structures the error was 0.30 eV (53%) in HSE06-D3(BJ), 0.26 eV (47%) in rev-vdW-DF2, 0.28 eV (51%) in RPBE. Of 9 differences over 0.3 eV between those cases, r²SCAN+rVV10 had the right sign in 8, and was off by 0.39 eV (72%) on average. The references are all one laboratory's, from growth that may not have reached equilibrium, and no compound was checked.", "On our structures, mostly of non-metals, VASP's single points repeated 133 of r²SCAN+rVV10's barriers to 0.008 eV on average (1% of their mean size), and 159 reaction energies to 0.012 eV (1%). A finer k-mesh moved such values by under 0.01 eV on average (under 1%), and by 0.17 eV at most.", "Segregation energies can depend more on the k-mesh than that average, where the dopant gives a carrier. A dopant can also give its carrier to the surface's own states, and its energy then needn't have levelled off by the deep reference's layer.", "Energies are electronic ones, extrapolated to no smearing, with no zero-point, thermal or entropy terms and no spin–orbit coupling. They hold for this slab and coverage, and the slab's size wasn't varied for this case."], "values": [{"quantity": "segregation energy to the top atomic layer", "definition": "The neutral slab's energy with the In atom there, less that with it in the sixth atomic layer, so it's negative where the shallower site is favoured. There is one In atom to 136 Å² of the face, so neither state is the dilute bulk's. In a covered site the In atom starts bonded to that site's H.", "eV": {"r²SCAN+rVV10": 0.12, "HSE06-D3(BJ)": 0.18, "rev-vdW-DF2": 0.03, "RPBE": 0.01}, "agreement": "The slab's 3 methods with dispersion agree on the sign, and span 0.15 eV, or 125% of r²SCAN+rVV10's value."}, {"quantity": "segregation energy to the second atomic layer", "definition": "As for the value before, at this site.", "eV": {"r²SCAN+rVV10": -0.04, "HSE06-D3(BJ)": -0.01, "rev-vdW-DF2": -0.05, "RPBE": -0.05}, "agreement": "The slab's 3 methods with dispersion agree on the sign, and span 0.04 eV. RPBE, without dispersion, has the same sign as r²SCAN+rVV10."}, {"quantity": "segregation energy to the third atomic layer", "definition": "As for the value before, at this site.", "eV": {"r²SCAN+rVV10": 0.01, "HSE06-D3(BJ)": 0.02, "rev-vdW-DF2": 0.01, "RPBE": 0.01}, "agreement": "The slab's 3 methods with dispersion agree on the sign, and span 0.01 eV."}, {"quantity": "segregation energy to the fourth atomic layer", "definition": "As for the value before, at this site.", "eV": {"r²SCAN+rVV10": -0.02, "HSE06-D3(BJ)": -0.02, "rev-vdW-DF2": -0.01, "RPBE": -0.01}, "agreement": "The slab's 3 methods with dispersion agree on the sign, and span 0.01 eV."}, {"quantity": "segregation energy to the top atomic layer, with that site's H gone to the gas as ½ H₂", "definition": "The energy of the slab with a bare In atom in its top layer and of half a H₂ molecule, less that of the wholly covered slab with the In atom in the sixth atomic layer.", "eV": {"r²SCAN+rVV10": -0.2, "HSE06-D3(BJ)": -0.37, "rev-vdW-DF2": -0.16, "RPBE": -0.25}, "agreement": "The slab's 3 methods with dispersion agree on the sign, and span 0.21 eV, or 105% of r²SCAN+rVV10's value. RPBE, without dispersion, has the same sign as r²SCAN+rVV10."}], "notes": ["In HSE06-D3(BJ) the total moment of 5 of the states doesn't fit the number of electrons, since levels are partly filled over the k-points. A state with a gap may lie lower in that method."], "states": {"about": "All of these are r²SCAN+rVV10's, unless a key names another method. An atom's number is its place in the cell, and a bonded neighbour is any atom within about 1.3 times the sum of the covalent radii, which at a saddle can be a mere contact. Bader's charges are left out where their basins were doubtful, and on a slab with covalent bonds between like atoms, where their signs can mislead. Löwdin's are on another scale, and are too positive by the electrons that their orbitals miss, as their mean shows. A slab's gap and edges are those of the whole thin slab at its k-points, surface states and underside included, so they aren't the material's own. Those points omit Γ, so they can overstate even the slab's gap, and serve only to compare states. Where a molecule has no bound empty level, its LUMO is a state of its box. The dipole is the whole cell's, and is positive where its positive end is on top.", "each": [{"state": "In in the top atomic layer", "formula": "InGe₁₀₇H₂₄", "forms_relaxed_by_dft": 1, "bonded_neighbours_Å": {"In8": "H131 1.73, Ge5 2.60, Ge4 2.61, Ge20 2.67"}, "loewdin_charges_e": {"In8": 0.17, "mean of all atoms": 0.03}, "gap_eV": {"r²SCAN+rVV10": 0.0, "HSE06-D3(BJ)": 0.0}, "dipole_e_Å": -0.41, "positions_Å": "Ge4 1.94 4.17 23.32; Ge5 6.06 4.16 23.34; In8 4.01 5.71 23.69; Ge20 4.00 7.02 21.37; H131 3.99 6.78 25.04"}, {"state": "In in the second atomic layer", "formula": "InGe₁₀₇H₂₄", "forms_relaxed_by_dft": 1, "bonded_neighbours_Å": {"In20": "Ge22 2.57, Ge8 2.59, Ge23 2.59, Ge32 2.60"}, "loewdin_charges_e": {"In20": 0.07, "mean of all atoms": 0.03}, "gap_eV": {"r²SCAN+rVV10": 0.0, "HSE06-D3(BJ)": 0.0}, "dipole_e_Å": -0.23, "positions_Å": "Ge8 4.00 5.42 23.52; In20 3.99 7.00 21.48; Ge22 1.95 8.56 21.29; Ge23 6.06 8.55 21.28; Ge32 4.01 5.64 19.26"}, {"state": "In in the third atomic layer", "formula": "InGe₁₀₇H₂₄", "forms_relaxed_by_dft": 1, "bonded_neighbours_Å": {"In32": "Ge29 2.55, Ge20 2.56, Ge44 2.57, Ge28 2.58"}, "loewdin_charges_e": {"In32": 0.05, "mean of all atoms": 0.03}, "gap_eV": {"r²SCAN+rVV10": 0.0, "HSE06-D3(BJ)": 0.0}, "dipole_e_Å": -0.14, "positions_Å": "Ge20 3.99 7.14 21.42; Ge28 1.92 4.17 19.25; Ge29 6.06 4.17 19.25; In32 4.01 5.69 19.31; Ge44 3.99 7.12 17.18"}, {"state": "In in the fourth atomic layer", "formula": "InGe₁₀₇H₂₄", "forms_relaxed_by_dft": 1, "bonded_neighbours_Å": {"In44": "Ge46 2.55, Ge32 2.56, Ge56 2.56, Ge47 2.58"}, "loewdin_charges_e": {"In44": 0.05, "mean of all atoms": 0.03}, "gap_eV": {"r²SCAN+rVV10": 0.0, "HSE06-D3(BJ)": 0.0}, "dipole_e_Å": -0.06, "positions_Å": "Ge32 4.01 5.61 19.38; In44 3.99 7.06 17.27; Ge46 1.94 8.56 17.25; Ge47 6.09 8.56 17.25; Ge56 4.01 5.61 15.17"}, {"state": "In in the sixth atomic layer", "formula": "InGe₁₀₇H₂₄", "forms_relaxed_by_dft": 1, "bonded_neighbours_Å": {"In68": "Ge70 2.55, Ge80 2.55, Ge56 2.56, Ge71 2.57"}, "loewdin_charges_e": {"In68": 0.05, "mean of all atoms": 0.03}, "gap_eV": {"r²SCAN+rVV10": 0.0, "HSE06-D3(BJ)": 0.0}, "dipole_e_Å": 0.07, "positions_Å": "Ge56 4.01 5.61 15.37; In68 4.00 7.07 13.27; Ge70 1.94 8.57 13.25; Ge71 6.09 8.56 13.25; Ge80 4.01 5.61 11.17"}, {"state": "In in the top atomic layer, without that site's H", "formula": "InGe₁₀₇H₂₃", "forms_relaxed_by_dft": 1, "bonded_neighbours_Å": {"In8": "Ge4 2.54, Ge5 2.54, Ge20 2.59"}, "loewdin_charges_e": {"In8": 0.3, "mean of all atoms": 0.03}, "gap_eV": {"r²SCAN+rVV10": 1.22, "HSE06-D3(BJ)": 1.57}, "band_edges_from_the_vacuum_eV": {"r²SCAN+rVV10": {"highest_filled": -4.56, "lowest_empty": -3.33}, "HSE06-D3(BJ)": {"highest_filled": -4.69, "lowest_empty": -3.13}}, "dipole_e_Å": 0.07, "positions_Å": "Ge4 1.80 4.11 23.33; Ge5 6.20 4.11 23.33; In8 4.00 5.37 23.16; Ge20 4.00 7.12 21.24"}, {"state": "H₂ in the gas", "formula": "H₂", "bonded_neighbours_Å": {"H1": "H2 0.74"}, "loewdin_charges_e": {"H1": 0.04, "mean of all atoms": 0.04}, "homo_lumo_gap_eV": {"r²SCAN+rVV10": 10.91, "HSE06-D3(BJ)": 11.48}}]}, "run_times": ["r²SCAN+rVV10 relaxation in our DFT code, with the learned potential PET-MAD choosing the steps, 5 runs (132 atoms): 307 to 1,042 s each on 32 vCPUs (AMD EPYC, Intel Xeon).", "r²SCAN+rVV10 single point in our DFT code, with a search for lower electronic states, 5 runs (132 atoms): 252 to 710 s each on 32 vCPUs (AMD EPYC, AMD EPYC 9755, Intel Xeon).", "r²SCAN+rVV10 relaxation in our DFT code, with the learned potential PET-MAD choosing the steps (131 atoms): 679 s on 16 vCPUs (Intel Xeon).", "r²SCAN+rVV10 single point in our DFT code, with a search for lower electronic states (131 atoms): 313 s on 16 vCPUs (AMD EPYC).", "r²SCAN+rVV10 relaxation of a molecule in our DFT code, with the learned potential PET-MAD choosing the steps (2 atoms): 15 s on 8 vCPUs (AMD EPYC).", "r²SCAN+rVV10 single point of a molecule in our DFT code, with a search for lower electronic states (2 atoms): 18 s on 8 vCPUs (AMD EPYC).", "rev-vdW-DF2 single point in our DFT code, with a search for lower electronic states, 5 runs (132 atoms): 164 to 441 s each on 32 vCPUs (AMD EPYC, Intel Xeon).", "RPBE single point in our DFT code, with a search for lower electronic states, 5 runs (132 atoms): 135 to 1,118 s each on 32 vCPUs (AMD EPYC, Intel Xeon).", "HSE06-D3(BJ) single point in our DFT code, with a search for lower electronic states, 5 runs (132 atoms): 684 to 1,698 s each on 60 vCPUs (AMD EPYC, Intel Xeon).", "rev-vdW-DF2 single point in our DFT code, with a search for lower electronic states (131 atoms): 289 s on 16 vCPUs (AMD EPYC).", "RPBE single point in our DFT code, with a search for lower electronic states (131 atoms): 508 s on 16 vCPUs (Intel Xeon).", "HSE06-D3(BJ) single point in our DFT code, with a search for lower electronic states (131 atoms): 1,487 s on 32 vCPUs (Intel Xeon).", "ωB97M-V single point in our DFT code, with a search for lower electronic states (131 atoms): 3,685 s on 32 vCPUs (AMD EPYC).", "rev-vdW-DF2 single point of a molecule in our DFT code, with a search for lower electronic states (2 atoms): 9 s on 8 vCPUs (AMD EPYC).", "RPBE single point of a molecule in our DFT code, with a search for lower electronic states (2 atoms): 6 s on 8 vCPUs (AMD EPYC).", "HSE06-D3(BJ) single point of a molecule in our DFT code, with a search for lower electronic states (2 atoms): 9 s on 8 vCPUs (AMD EPYC).", "ωB97M-V single point of a molecule in our DFT code, with a search for lower electronic states (2 atoms): 22 s on 8 vCPUs (AMD EPYC)."]}